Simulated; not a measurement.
{"material": "amorphous Al₆₈La₃₂ oxide", "family": "amorphous high-κ oxides", "design": {"base": "Al", "second": "La", "second_percent": 32, "third": null, "third_percent": 0, "fourth": null, "fourth_percent": 0, "nitrogen": 0}, "nominal_atomic_percent": {"Al": 27.2, "La": 12.8, "O": 60.0}, "method": "One cell of this glass, which learned potentials quenched from the melt and DFT then relaxed. One cell's values scatter about the glass's. Springs kept the hot anions from pairing. So fast a quench leaves more disorder than a real glass has, and the composition may really crystallise or unmix. VASP then calculated the cells in r²SCAN+rVV10 at one k-point, without spin. A cell counts as relaxed if no force is over 0.15 eV/Å. A learned potential proposes how the ions follow a strain or a field, and directions in which it slides are pinned. That can leave one cell's modulus a fifth too high. The moduli are Voigt's averages, an upper bound. Neighbours are counted within 1.32 times the cation's usual distance to its three nearest anions, and their means are over the cations. The mean bond length averages each kind of bond's median. The formation energy is from the elements' crystals and molecules, whose runs had their own cutoff and k-meshes, with no correction. The electrons' responses are plain r²SCAN's. The spectrum is of independent electrons on a finer mesh, with the empty bands raised by HSE06's shift. Tauc's line is fitted where α is 30,000 to 200,000 per cm, and no gap is given where it ends well below the cells' lowest transitions. The index is at 633 nm, from ε∞ in a finite field, with that spectrum's dispersion.", "check_against_measurements": {"summary": "Against measurements on dense films and bulk glasses of oxides and oxynitrides, this method's mean error, and its root-mean-square error in a change, were: density 1% low and 5% (45 cases); Young's modulus 18% low and 21% (29 cases); index 1% high and 3% (34 cases); dielectric constant κ 3% low and 37% (76 cases); Tauc gap 13% low and 23% (31 cases, and 1 with no value). Over amorphous materials of all sorts, they were 1% high and 2% for 50 bond lengths, and 1% high and 13% for 53 coordination numbers. No formation energy or thermal conductivity was compared.", "properties": {"density": {"bar": "met", "least_change_taken_as_resolved": "12%"}, "Young's modulus": {"bar": "missed, with an error in a change of 21% (23% among films), against a bar of 11% and 64% for predicting no change", "least_change_taken_as_resolved": "26%"}, "refractive index": {"bar": "missed, with an error in a change of 4.1% among films, against a bar of 3.5% and 19% for predicting no change", "least_change_taken_as_resolved": "7%"}, "dielectric constant κ": {"bar": "missed, with an error in a change of 37% (45% among films), against a bar of 15% and 90% for predicting no change", "least_change_taken_as_resolved": "57%"}, "Tauc gap": {"bar": "missed, with an error in a change of 23%, against a bar of 9% and 39% for predicting no change", "least_change_taken_as_resolved": "26%"}, "mean bond length": {"bar": "missed, with an error in a change of 2.7% among films, against a bar of 2% and 22% for predicting no change", "least_change_taken_as_resolved": "4%"}, "mean coordination number": {"bar": "missed, with an error in a change of 13% (15% among films), against a bar of 10% and 69% for predicting no change", "least_change_taken_as_resolved": "17%"}}}, "atoms_in_the_cell": {"Al": 27, "La": 13, "O": 60}, "density_g_per_cm3": 4.486, "youngs_modulus_gpa": 97.074, "mean_coordination": 5.175, "mean_bond_length_angstrom": 2.108, "formation_energy_ev_per_atom": -3.401, "static_dielectric_constant": 15.962, "refractive_index": 1.831, "tauc_gap_ev": 5.876, "bulk_modulus_gpa": 92.808, "shear_modulus_gpa": 36.613, "electronic_dielectric_constant": 3.283, "hse06_gap_between_levels_at_gamma_ev": 5.297, "failures": [], "structure_from_the_learned_potential": {"cubic_cell_side_angstrom": 10.909, "positions_angstrom": {"Al": [[3.049, 2.677, 1.807], [5.301, 0.983, 8.002], [8.943, 8.232, 6.912], [8.261, 0.338, 8.551], [1.329, 0.438, 1.842], [8.802, 7.927, 0.328], [10.178, 1.552, 4.243], [1.526, 3.978, 6.757], [6.687, 8.776, 2.153], [4.916, 0.306, 2.304], [5.005, 3.934, 3.492], [0.661, 9.553, 0.04], [2.477, 0.917, 7.308], [4.332, 4.837, 0.614], [7.87, 3.338, 4.105], [10.551, 0.014, 6.838], [4.676, 6.886, 2.545], [9.158, 2.95, 6.92], [4.078, 1.581, 5.008], [5.984, 9.07, 7.809], [0.758, 8.378, 5.972], [5.781, 2.22, 0.016], [1.976, 4.469, 10.001], [7.436, 3.175, 8.969], [0.141, 3.403, 2.28], [0.267, 1.445, 9.642], [3.595, 5.915, 5.283]], "La": [[10.009, 9.022, 3.344], [7.287, 10.824, 5.12], [10.503, 5.378, 4.711], [8.547, 1.026, 1.219], [1.516, 6.678, 1.485], [4.019, 9.504, 10.846], [2.656, 7.221, 8.441], [4.555, 4.066, 7.579], [3.73, 9.323, 4.83], [6.317, 6.575, 9.609], [8.238, 4.977, 1.36], [7.03, 6.308, 5.383], [10.196, 5.65, 8.571]], "O": [[5.191, 1.783, 6.406], [4.315, 6.365, 6.858], [3.729, 0.291, 8.369], [2.092, 5.047, 5.46], [7.802, 1.821, 7.727], [4.525, 3.005, 0.87], [0.855, 0.404, 0.06], [5.95, 0.724, 0.928], [9.432, 0.922, 9.73], [5.53, 2.282, 9.167], [0.51, 7.53, 4.451], [3.826, 5.053, 9.767], [9.079, 10.137, 7.458], [7.421, 2.8, 10.748], [1.981, 8.785, 10.121], [9.568, 2.988, 1.468], [2.608, 2.637, 6.945], [7.733, 10.023, 2.836], [3.722, 2.705, 3.601], [6.307, 7.314, 3.082], [8.417, 8.717, 5.249], [2.514, 4.35, 0.904], [1.852, 4.976, 8.156], [9.304, 7.342, 1.903], [10.707, 3.929, 6.669], [8.347, 5.036, 3.688], [0.823, 0.635, 8.022], [9.913, 9.161, 10.795], [6.505, 3.246, 3.041], [3.242, 0.671, 1.783], [8.656, 6.454, 10.256], [3.913, 7.239, 0.97], [3.633, 7.123, 3.979], [6.53, 10.641, 8.517], [8.456, 1.667, 3.799], [5.585, 9.469, 6.159], [9.088, 3.693, 8.596], [1.032, 6.012, 10.285], [10.715, 7.938, 7.391], [4.996, 9.443, 2.217], [2.413, 8.4, 6.455], [4.408, 5.155, 2.429], [6.088, 5.269, 0.482], [8.966, 6.384, 6.462], [9.886, 1.425, 6.016], [8.011, 3.657, 5.792], [2.838, 0.461, 5.601], [0.226, 9.988, 5.519], [4.816, 8.401, 8.959], [10.717, 0.454, 2.945], [7.097, 8.463, 0.467], [1.38, 2.242, 1.93], [0.167, 5.133, 2.343], [6.602, 4.629, 8.366], [7.361, 7.991, 7.785], [1.249, 9.462, 1.763], [10.85, 3.104, 4.01], [5.131, 0.48, 4.034], [4.998, 4.76, 5.04], [1.002, 3.0, 9.767]]}}, "structure_relaxed_by_dft": {"cubic_cell_side_angstrom": 10.896, "positions_angstrom": {"Al": [[3.033, 2.691, 1.815], [5.314, 0.974, 7.982], [8.944, 8.22, 6.89], [8.258, 0.301, 8.533], [1.329, 0.446, 1.842], [8.767, 7.934, 0.324], [10.186, 1.549, 4.249], [1.526, 3.99, 6.766], [6.673, 8.777, 2.147], [4.914, 0.319, 2.294], [4.988, 3.934, 3.507], [0.659, 9.557, 0.034], [2.482, 0.932, 7.325], [4.321, 4.841, 0.614], [7.852, 3.324, 4.111], [10.573, 10.876, 6.834], [4.683, 6.872, 2.535], [9.162, 2.917, 6.914], [4.065, 1.592, 5.002], [5.939, 9.033, 7.749], [0.778, 8.319, 5.923], [5.77, 2.219, 0.011], [1.964, 4.476, 10.013], [7.439, 3.143, 8.959], [0.141, 3.416, 2.275], [0.258, 1.454, 9.634], [3.595, 5.969, 5.323]], "La": [[9.984, 9.02, 3.318], [7.265, 10.838, 5.126], [10.475, 5.367, 4.712], [8.545, 1.021, 1.212], [1.521, 6.697, 1.512], [4.027, 9.531, 10.815], [2.632, 7.216, 8.428], [4.571, 4.055, 7.569], [3.67, 9.347, 4.743], [6.288, 6.566, 9.588], [8.221, 4.997, 1.385], [6.983, 6.321, 5.414], [10.174, 5.611, 8.578]], "O": [[5.193, 1.772, 6.387], [4.399, 6.362, 6.886], [3.74, 0.301, 8.378], [2.097, 5.09, 5.506], [7.8, 1.782, 7.704], [4.498, 2.995, 0.852], [0.844, 0.416, 0.069], [5.918, 0.696, 0.886], [9.415, 0.906, 9.72], [5.558, 2.273, 9.143], [0.508, 7.506, 4.385], [3.813, 5.053, 9.755], [9.114, 10.079, 7.477], [7.416, 2.79, 10.744], [1.98, 8.804, 10.085], [9.541, 2.998, 1.492], [2.611, 2.653, 6.968], [7.716, 10.032, 2.818], [3.692, 2.717, 3.606], [6.309, 7.307, 3.074], [8.449, 8.758, 5.234], [2.507, 4.37, 0.923], [1.814, 4.988, 8.173], [9.232, 7.341, 1.908], [10.697, 3.918, 6.66], [8.31, 5.03, 3.704], [0.833, 0.63, 8.03], [9.883, 9.188, 10.853], [6.478, 3.214, 3.06], [3.226, 0.667, 1.806], [8.64, 6.468, 10.23], [3.915, 7.225, 0.962], [3.65, 7.118, 3.971], [6.526, 10.595, 8.448], [8.463, 1.656, 3.807], [5.535, 9.427, 6.096], [9.104, 3.633, 8.596], [1.011, 6.02, 10.302], [10.733, 7.882, 7.352], [4.978, 9.438, 2.226], [2.45, 8.255, 6.357], [4.416, 5.144, 2.425], [6.079, 5.265, 0.486], [8.952, 6.379, 6.435], [9.897, 1.393, 6.021], [8.013, 3.628, 5.796], [2.825, 0.482, 5.613], [0.292, 9.95, 5.519], [4.792, 8.401, 8.937], [10.729, 0.446, 2.956], [7.059, 8.467, 0.447], [1.367, 2.25, 1.909], [0.152, 5.148, 2.35], [6.622, 4.618, 8.358], [7.329, 7.96, 7.721], [1.26, 9.441, 1.754], [10.844, 3.105, 4.004], [5.119, 0.503, 4.019], [4.972, 4.768, 5.048], [1.013, 3.0, 9.767]]}}, "run_times": ["melt and quench on the learned potential PET-MAD-S 1.6 (with VASP's single points, to correct its pressure), 6 runs (100 atoms): 5,394 to 8,168 s each on 4 vCPUs (AMD EPYC).", "r²SCAN+rVV10 relaxation in VASP, 6 runs (100 atoms): 460 to 786 s each on 16 vCPUs (AMD EPYC).", "r²SCAN response to a field in VASP, 4 runs (100 atoms): 2,182 to 2,895 s each on 16 vCPUs (AMD EPYC).", "r²SCAN+rVV10 force constants in VASP, 4 runs (100 atoms): 723 to 911 s each on 16 vCPUs (AMD EPYC).", "r²SCAN+rVV10 elastic constants in VASP, 5 runs (100 atoms): 941 to 4,863 s each on 16 vCPUs (AMD EPYC, Intel Xeon).", "HSE06 levels in VASP, 4 runs (100 atoms): 253 to 362 s each on 16 vCPUs (AMD EPYC).", "r²SCAN optical spectrum in VASP, 4 runs (100 atoms): 766 to 874 s each on 16 vCPUs (AMD EPYC, Intel Xeon).", "r²SCAN+rVV10 elastic constants in VASP, with no result: 1,528 s on 16 vCPUs (AMD EPYC)."]}